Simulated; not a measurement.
{"subject": "Diffusion of one C adatom on Au(111)", "series": ["Adatoms on Au(111), in which the adatom changes", "C adatoms on metals' close-packed faces, in which the substrate's metal changes"], "substrate": "The cell has Au₆₄ and one adatom, in 11.60 × 11.60 Å at 60°, and is 22.6 Å high. It was cut from the fcc crystal (a = 4.101 Å in r²SCAN+rVV10), with close-packed rows along x, and its lowest 32 atoms are held. The clean slab was relaxed in each semilocal method, also from one random shake, which found nothing lower by over 0.02 eV. No other reconstruction was tried, whatever the real face does.", "method": {"r²SCAN+rVV10": "Plane-wave PAW in the DFT code, with a cutoff of 450 eV (the middle of a smooth one), 3 × 3 k-points centred on Γ, Gaussian smearing of 0.15 eV extrapolated to zero, and a dipole correction. Sites and saddles were run without spin, unless a test of each found a lower magnetic state. Each site and saddle is converged to 0.03 eV/Å on DFT's own forces, and each saddle's DFT curvature along its path is negative or nearly zero, unless a doubt says otherwise. Forces had an SCF tolerance of 1e-6 eV an atom, which is looser than the default. Each energy had the default, and the program's search for lower electronic states.", "PBEsol": "Converged in the same way at its own lattice constant (-0.4%), with a cutoff of 420 eV. Its points began at r²SCAN+rVV10's, and it had no search of its own for other sites or paths.", "RPBE": "Converged in the same way at its own lattice constant (+2.4%), with a cutoff of 420 eV. Its points began at r²SCAN+rVV10's, and it had no search of its own for other sites or paths.", "search": "The learned potential PET-MAD-S v1.6.0, corrected to this case's 11 r²SCAN+rVV10 points, proposed the structures. From 6 unlike places it found 2 sites and traced 2 paths between sites. Exchange with the surface's atoms isn't covered. Every energy here is DFT's, but which sites a saddle joins, and the stability of each point in other directions, rest on that corrected potential.", "left_out": "The energies have no zero-point or thermal part, and no spin–orbit coupling. The cell is neutral, and the surface has no defects but those named."}, "known_errors": ["Against 87 measured barriers on flat faces, mostly of metals, r²SCAN+rVV10's median error is 26% (0.08 eV), more often too high than too low, which misses our mark of 20%. Between cases that share an adatom or a substrate and differ by over 0.1 eV, it has the right order in 169 of 186 pairs, with a mean error of 47% of the mean difference. The measurements have errors too, and those of different laboratories sometimes differ severalfold. On the 67 that all three have, the median errors are 25% in r²SCAN+rVV10, 26% in PBEsol and 19% in RPBE.", "Against 26 measured adsorption energies of metal atoms, nearly all on metals, r²SCAN+rVV10's median error is 26% (0.53 eV; always guessing the measured median gives 15%), and it binds too strongly in 21. That misses our mark of 10%.", "A harder search from other starts, begun on another potential, was made for 24 random cases of this sort. It changed none of 31 barriers by over 0.03 eV, and 2 more had a value in only one of the searches. Rearranged structures are only met by chance, and it met one over 0.1 eV below the usual search's lowest in 1 of those cases. In one its lowest site was 1.6 eV (20%) higher.", "In 15 random cases on flat metals, two more layers with a finer k-mesh and more vacuum changed barriers by a mean of 0.01 eV (2% of their mean size) and at most 0.03 eV, and adsorption energies by a mean of 0.04 eV (1% or less of their mean size) and at most 0.14 eV. In 1 case the larger cell gave no barrier. In one more the two cells' lowest sites were unlike structures, 2.8 eV apart.", "In 11 random cases on flat metals, a wider cell changed barriers by a mean of 0.01 eV (3% of their mean size) and at most 0.07 eV, and adsorption energies by a mean of 0.04 eV (1% of their mean size) and at most 0.11 eV. In one more the two cells' lowest sites were unlike structures, 1.1 eV apart."], "meanings": "An adsorption energy is from the clean slab and the free atom, and is negative where the atom binds. A barrier for hopping is the highest saddle on the lowest route that was found from the adatom's lowest site to a copy of it, less that site's energy. A structure counts as rearranged, and not as a site, if an atom of the slab has left its place, or if the adatom lies over 2 Å below where it would touch the slab from above (by covalent radii).", "energies_eV": {"barrier for hopping, in the easiest direction": {"r²SCAN+rVV10": 0.544, "PBEsol": 0.561, "RPBE": 0.529}, "adsorption energy": {"r²SCAN+rVV10": -4.29, "PBEsol": -5.103, "RPBE": -4.135}}, "agreement_between_methods": ["The barrier for hopping spans 0.032 eV among these 3 methods, or 6% of their mean size.", "The adsorption energy spans 0.968 eV among these 3 methods, or 21% of their mean size.", "They agree on the sign of each energy that more than one of them gives."], "rates_per_second": {"about": "At 25, 100, 250 and 400 °C, for crossing one copy of that saddle from the site that its barrier counts from, by transition-state theory with no tunnelling or recrossing. Every method takes r²SCAN+rVV10's prefactors, which treat the adatom alone, on a held slab, as a quantum harmonic oscillator. The prefactors haven't been checked against measurements, and an error of 0.1 eV in a barrier changes a rate 49-fold at 25 °C and 5.6-fold at 400 °C.", "hopping, in the easiest direction": {"prefactor": "1.4e13, 1.3e13, 1.3e13, 1.3e13 (from vibrations of 9.9, 16.8 and 16.9 THz at the site, and 9.9 and 22.3 THz across the saddle)", "r²SCAN+rVV10": "8.9e3, 6.0e5, 7.5e7, 1.1e9", "PBEsol": "4.6e3, 3.6e5, 5.1e7, 8.1e8", "RPBE": "1.6e4, 9.6e5, 1.0e8, 1.4e9", "fastest_over_slowest": "3.5, 2.7, 2, 1.7"}}, "routes_in_r²SCAN+rVV10": {"barrier for hopping, in the easiest direction": "Routes of this height span the whole plane. On the corrected potential one of them has 2 moves, of 1.7 and 1.7 Å, and advances by (-1.4, -2.5) Å."}, "sites_and_saddles_in_r²SCAN+rVV10": {"lowest site": {"place": "an fcc hollow (above no atom of the second layer)", "nearest_neighbours_A": "3 Au at 1.99", "height_over_the_clean_slab's_outermost_atom_A": 0.81, "most_displaced_atom_of_the_slab": "Au, by 0.26 Å", "adatom's_Bader_charge_e": -0.29, "adatom's_Hirshfeld_moment_muB": 0.0, "change_in_the_work_function_eV": 0.1, "atoms_around_the_adatom_A": "C 0.00 0.00 0.00; Au -1.62 -0.94 -0.65; Au 1.62 -0.94 -0.65; Au 0.00 1.88 -0.65; Au 0.00 -3.39 -0.84; Au -2.94 1.70 -0.85; Au 2.94 1.70 -0.84; Au 1.43 0.83 -3.17; Au 0.00 -1.65 -3.17; Au -1.43 0.83 -3.17"}, "saddle of the hop": {"energy_over_the_lowest_site_eV": 0.544, "place": "a bridge", "nearest_neighbours_A": "2 Au at 1.94", "height_over_the_clean_slab's_outermost_atom_A": 0.86, "most_displaced_atom_of_the_slab": "Au, by 0.39 Å", "adatom's_Bader_charge_e": -0.33, "adatom's_Hirshfeld_moment_muB": 0.0, "change_in_the_work_function_eV": 0.08, "adatom's_rough_share_of_the_motion_along_the_path": 0.82, "atoms_around_the_adatom_A": "C 0.00 0.00 0.00; Au 1.80 0.00 -0.71; Au -1.80 0.00 -0.71; Au 0.00 -2.35 -0.75; Au 0.00 2.40 -0.79; Au 0.00 -0.78 -3.23; Au 1.45 1.68 -3.21; Au -1.45 1.68 -3.21; Au 2.98 -2.56 -0.86; Au -2.98 -2.56 -0.86; Au 2.96 2.60 -0.87; Au -2.96 2.60 -0.87"}, "other site 1": {"energy_over_the_lowest_site_eV": 0.05, "place": "an hcp hollow (above an atom of the second layer)", "nearest_neighbours_A": "3 Au at 1.97", "height_over_the_clean_slab's_outermost_atom_A": 0.68, "most_displaced_atom_of_the_slab": "Au, by 0.34 Å", "adatom's_Bader_charge_e": -0.29, "adatom's_Hirshfeld_moment_muB": 0.0, "change_in_the_work_function_eV": 0.09, "atoms_around_the_adatom_A": "C 0.00 0.00 0.00; Au -1.66 0.96 -0.45; Au 1.66 0.96 -0.45; Au 0.00 -1.92 -0.45; Au 0.00 0.00 -3.02; Au 2.95 -1.70 -0.69; Au 0.00 3.40 -0.69; Au -2.95 -1.70 -0.69; Au 1.43 -2.49 -3.04; Au -1.44 2.48 -3.04; Au -2.87 0.01 -3.04; Au 2.87 0.01 -3.04; Au 1.44 2.48 -3.04; Au -1.43 -2.49 -3.04"}}, "clean_surface": {"work_function_eV": {"r²SCAN+rVV10": 5.18, "PBEsol": 5.23, "RPBE": 4.95}, "top_layer's_d_band_centre_from_the_Fermi_level_eV": {"r²SCAN+rVV10": {"Au": -3.71}}}, "free_atom": {"moment_muB": {"r²SCAN+rVV10": 2.0, "PBEsol": 2.0, "RPBE": 2.0}}, "run_times": ["r²SCAN+rVV10 relaxation of a bulk metal in the DFT code (1 atoms): 8 s on 8 vCPUs (AMD EPYC).", "r²SCAN+rVV10 relaxation of a clean slab (64 atoms): 400 s on 16 vCPUs (AMD EPYC).", "search for sites and paths on the learned potential PET-MAD-S v1.6.0 (65 atoms): 132 s on 8 vCPUs (AMD EPYC).", "r²SCAN+rVV10 single points that steer the search in the DFT code, 2 runs (65 atoms): 165 to 226 s each on 16 vCPUs (AMD EPYC).", "search for sites and paths on the learned potential PET-MAD-S v1.6.0, corrected to the DFT points so far, 2 runs (65 atoms): 93 to 117 s each on 8 vCPUs (AMD EPYC, Intel Xeon).", "r²SCAN+rVV10 points that settle a minimum, and its search for lower states, in the DFT code, 2 runs (65 atoms): 386 to 461 s each on 16 vCPUs (AMD EPYC).", "r²SCAN+rVV10 points that settle a saddle, and its search for lower states, in the DFT code (65 atoms): 500 s on 16 vCPUs (AMD EPYC).", "r²SCAN+rVV10 single point of a clean slab, with the search for lower states, in the DFT code (64 atoms): 299 s on 16 vCPUs (AMD EPYC).", "r²SCAN+rVV10 states of a free atom in the DFT code (1 atoms): 32 s on 8 vCPUs (AMD EPYC).", "r²SCAN+rVV10 single points for the adatom's vibrations in the DFT code, 2 runs (65 atoms): 210 to 288 s each on 16 vCPUs (AMD EPYC).", "PBEsol relaxation of a bulk metal in the DFT code (1 atoms): 7 s on 8 vCPUs (AMD EPYC).", "PBEsol relaxation of a clean slab, 2 runs (64 atoms): 18 to 185 s each on 16 vCPUs (AMD EPYC).", "PBEsol single point of a clean slab, with the search for lower states, in the DFT code (64 atoms): 193 s on 16 vCPUs (AMD EPYC).", "PBEsol states of a free atom in the DFT code (1 atoms): 39 s on 8 vCPUs (AMD EPYC).", "PBEsol points that settle a minimum, and its search for lower states, in the DFT code, 2 runs (65 atoms): 177 to 369 s each on 16 vCPUs (AMD EPYC, Intel Xeon).", "PBEsol points that settle a saddle, and its search for lower states, in the DFT code (65 atoms): 526 s on 16 vCPUs (Intel Xeon).", "RPBE relaxation of a bulk metal in the DFT code (1 atoms): 7 s on 8 vCPUs (AMD EPYC).", "RPBE relaxation of a clean slab, 2 runs (64 atoms): 19 to 195 s each on 16 vCPUs (AMD EPYC).", "RPBE single point of a clean slab, with the search for lower states, in the DFT code (64 atoms): 187 s on 16 vCPUs (AMD EPYC).", "RPBE states of a free atom in the DFT code (1 atoms): 84 s on 8 vCPUs (AMD EPYC 9755).", "RPBE points that settle a minimum, and its search for lower states, in the DFT code, 2 runs (65 atoms): 228 to 408 s each on 16 vCPUs (AMD EPYC).", "RPBE points that settle a saddle, and its search for lower states, in the DFT code (65 atoms): 289 s on 16 vCPUs (AMD EPYC)."]}